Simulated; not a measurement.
{"formula": "KIn2TaCl8", "space_group": "P-1", "property": "one free layer's structure and bands, and the energy to peel it off the crystal", "method": {"name": "r²SCAN+rVV10, with HSE06 for the gap that is marked so", "program": "dft", "known_error": "In our tests its exfoliation energies lay within the wide scatter of measurements for three crystals and 35% under the one measurement for a fourth, the gaps of 11 monolayers were on average a fifth narrower than tunnelling spectra give on a substrate (which itself narrows them), and the ionisation energies of three dichalcogenides were within 0.15 eV of the usual values on a substrate, so that with the narrow gaps their affinities came out 0.4 to 0.6 eV too large, while wide-gap BN's ionisation energy was 1.5 eV too small. Those tests were all without HSE06."}, "notes": ["Here k is in the reciprocal vectors of the layer's cell.", "The layer's other figures leave out spin–orbit coupling.", "The shortest contact between the crystal's layers is Cl–Cl.", "The layer was relaxed with about 14 Å of vacuum between its images, keeping its symmetry, and wasn't tested for distortions or unstable vibrations. Its cell is converged to about 0.3% by its stress, with any steps made between relaxations in fixed cells.", "The space group and the ground state are the bulk crystal's, as are the sizes of the errors in the later notes, though their warnings about the method hold for the layer too."], "caution": "Some of these results are doubtful; see the notes after them.", "values": {"exfoliation_energy_meV_per_Å2": 12.4, "exfoliation_energy_meV_per_atom": 71, "layer_band_gap_eV": 1.23, "layer_gap_is_direct": null, "layer_least_direct_gap_eV": 1.23, "layer_least_direct_gap_at": "Γ", "layer_band_gap_hse06_eV": 1.73, "layer_band_gap_with_spin_orbit_eV": 1.15, "layer_ionisation_energy_eV": 5.9, "layer_electron_affinity_eV": 4.67, "layer_magnetic_order": "none", "layer_thickness_between_outermost_nuclei_Å": 3.09, "layer_strain_when_freed_percent": {"least": -2.5, "greatest": 1.3}, "layer_spacing_in_the_crystal_Å": 5.08, "shortest_contact_between_layers_Å": 3.36}, "structure": {"free_layer": {"layer_group_in_its_standard_setting": "p-1", "cell": {"a": 8.036, "b": 8.456, "gamma": 92.98}, "columns": ["element", "x", "y", "height_Å"], "atoms": [["K", 0.0, 0.0, 0.0], ["In", 0.5032, 0.7575, -0.533], ["In", 0.4968, 0.2425, 0.533], ["Ta", 0.0, 0.5, 0.0], ["Cl", 0.9087, 0.6892, -1.545], ["Cl", 0.2209, 0.4465, -1.421], ["Cl", 0.347, 0.0304, -1.234], ["Cl", 0.8263, 0.3023, -1.094], ["Cl", 0.1737, 0.6977, 1.094], ["Cl", 0.653, 0.9696, 1.234], ["Cl", 0.7791, 0.5535, 1.421], ["Cl", 0.0913, 0.3108, 1.545]], "relaxed_in": "r²SCAN+rVV10"}, "bulk_crystal": {"cell": {"a": 6.384, "b": 6.963, "c": 8.395, "alpha": 76.02, "beta": 80.62, "gamma": 75.72}, "sites": [["K", "1a", 0, 0, 0], ["In", "2i", 0.4308, 0.4457, 0.2627], ["Ta", "1b", 0, 0, 0.5], ["Cl", "2i", -0.0651, 0.2731, 0.2655], ["Cl", "2i", 0.0876, 0.2263, 0.6358], ["Cl", "2i", 0.3608, 0.9116, 0.3909], ["Cl", "2i", 0.4896, 0.7536, -0.0053]], "relaxed_in": "r²SCAN+rVV10", "starting_structure": "a calculated one from the Alexandria database"}}, "ground_state": {"method": "r²SCAN+rVV10", "program": "dft", "energy_above_hull_meV_per_atom": 70, "magnetic_order": "none"}, "notes_on_the_results": {"notes": ["The layer's gap comes out indirect, with its valence top at Γ and its conduction bottom at k = (0.5, 0), but by under 0.1 eV, too little for the method to settle.", "In HSE06, by the DFT code, at the same positions and without spin–orbit coupling, the layer's gap is 1.73 eV, direct or nearly so. The crystal's gap in HSE06 is 1.39 eV.", "In the DFT code's r²SCAN+rVV10, the layer's gap is 1.15 eV with spin–orbit coupling and 1.23 eV without.", "The remaining notes are on the crystal's structure and ground state.", "The crystal's relaxation moved far from the starting structure.", "At its size, the gap in r²SCAN+rVV10 is typically 20 to 40% too narrow, by our tests, and can be under half the real one."]}, "run_times": {"this_property": ["r²SCAN+rVV10 single point, 11 runs (12 atoms): from 11 s to 26 s (both of those: 128 k-points) on 16 vCPUs (Intel Xeon), summing to 3.1 min.", "r²SCAN+rVV10 single point, 2 runs (12 atoms, 9 k-points, cell with vacuum): 19 to 29 s each on 4 vCPUs (Intel Xeon).", "r²SCAN+rVV10 relaxation in a fixed cell, 7 runs (12 atoms, 16 k-points, cell with vacuum): from 11 s (5 steps) to 24 s (7 steps) on 16 vCPUs (Intel Xeon), summing to 2.2 min.", "r²SCAN+rVV10 single point with band energies, 4 runs (12 atoms, cell with vacuum): from 20 s (8 k-points, bands at 57 k-points) to 52 s (8 k-points, bands at 76 k-points) on 16 vCPUs (Intel Xeon), summing to 2.3 min.", "HSE06 single point with band energies, 2 runs (12 atoms): 27 s (4 k-points, bands at 2 k-points, cell with vacuum) and 40 s (60 k-points, bands at 5 k-points) on 32 vCPUs (Intel Xeon).", "HSE06 single point (12 atoms, 60 k-points): 18 s on 32 vCPUs (Intel Xeon).", "r²SCAN+rVV10+SOC single point with band energies (12 atoms, 9 k-points, bands at 13 k-points, cell with vacuum): 44 s on 16 vCPUs (Intel Xeon).", "Together these used 3.0 vCPU-hours."]}}